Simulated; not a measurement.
{"formula": "Li2TaNbO4", "space_group": "P-6m2", "property": "Bader charges", "method": {"name": "r²SCAN, with Bader's analysis of the density", "program": "our DFT code", "known_error": "In our tests on over 100 crystals, our DFT code's and VASP's mean charges of an element differed by 0.01 e in the median, and by about 0.3 e at most, in perchlorates, where our DFT code's match a calculation with all the electrons."}, "notes": ["A Bader charge is not an oxidation state: in a salt it's usually smaller, and in an alloy it also counts how the atoms share the space.", "Our own script averages the atoms' charges, and gives any maximum of the density on a bond between two like atoms of a non-metal or metalloid to those atoms.", "The values leave out spin–orbit coupling.", "The remaining notes are on the crystal's structure and ground state.", "The gap in r²SCAN is typically 20 to 30% too narrow, by our tests."], "structure": {"cell": {"a": 2.897, "c": 10.46}, "sites": [["Li", "2g", 0, 0, 0.2504], ["Ta", "1c", "1/3", "2/3", 0], ["Nb", "1f", "2/3", "1/3", 0.5], ["O", "2h", "1/3", "2/3", 0.3733], ["O", "2i", "2/3", "1/3", 0.1274]], "relaxed_in": "r²SCAN", "starting_structure": "a calculated one from the Open Quantum Materials Database"}, "values": {"mean_charges_e": {"Li": 0.91, "Ta": 1.85, "Nb": 1.79, "O": -1.36}, "mean_basin_volumes_Å3": {"Li": 2.9, "Ta": 11.3, "Nb": 11.2, "O": 11.9}}, "ground_state": {"method": "r²SCAN", "program": "our DFT code", "energy_above_hull_meV_per_atom": 0, "magnetic_order": "none"}, "run_times": {"this_property": ["Our DFT code, r²SCAN single point with Bader charges (8 atoms, 676 k-points): 15 s on 4 vCPUs (Intel Xeon)."]}}